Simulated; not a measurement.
{"formula": "YAgSe2", "space_group": "P2_12_12_1", "property": "relaxed structure and formation energy", "method": {"name": "r²SCAN", "program": "dft", "known_error": "On compounds other than oxides and halides in our tests, it missed measured formation enthalpies by 0.06 eV per atom and volumes by 1.6% on average. Its competing phases and elements may have used one too. Put on one zero, their energies agreed within 0.13 meV per atom in nine of ten, but about one magnetic run in fifty ended in another state."}, "notes": ["A learned potential took the relaxation's first steps, and DFT finished it. No distortion of lower symmetry was looked for, except any that an order of spins or orbitals brings, so the crystal may be unstable against one.", "The hull is built from a list of measured and predicted phases of these elements, in the same method. Most of those were relaxed by a learned potential and then loosely by DFT, which in a few left the potential's cell as it was.", "In our tests the cohesive energies of 22 transition metals missed by 0.4 eV per atom on average, and a compound carries its elements' errors in proportion.", "A label such as Se1 counts that element's sites, in the structure's order.", "The formation energy is relative to fcc Ag, hcp Y (ferromagnetic in r²SCAN, unlike the real metal; the moments lower that metal by about 40 meV per Y atom) and trigonal Se.", "A real form can lie above another if it is made at high pressure or temperature. DFT can also misrank two forms, as r²SCAN puts rutile above anatase, and hcp Co above bcc.", "r²SCAN puts Cu's and Ag's filled d levels too high, so such a compound's gap is typically 0.6 to 1.1 eV too narrow, and can close."], "structure": {"cell": {"a": 4.243, "b": 6.821, "c": 13.787}, "sites": [["Ag", "4a", 0.005, 0.2051, 0.3743], ["Y", "4a", 0.2302, 0.7055, 0.3725], ["Se", "4a", 0.2305, 0.5905, 0.7262], ["Se", "4a", 0.2349, 0.991, 0.5258]], "relaxed_in": "r²SCAN", "before_relaxation": {"source": "a calculated one from the Materials Project", "space_group": "P2_12_12_1", "cell": {"a": 4.245, "b": 6.813, "c": 13.783}, "sites": [["Ag", "4a", 0.0026, 0.206, 0.3742], ["Y", "4a", 0.2278, 0.7055, 0.3726], ["Se", "4a", 0.2299, 0.5904, 0.7262], ["Se", "4a", 0.2317, 0.9913, 0.5258]]}}, "values": {"formation_energy_eV_per_atom": -1.425, "energy_above_hull_meV_per_atom": 10, "cohesive_energy_eV_per_atom": 4.44, "band_gap_eV": 1.57, "gap_is_direct": true, "least_direct_gap_eV": 1.57, "density_g_per_cm3": 5.91, "volume_Å3_per_atom": 24.94, "magnetic_order": "none", "dimensions_of_bonding": 3, "is_polar": false, "nearest_neighbours_Å": {"Ag–Se": 2.71, "Y–Se": 2.86}, "neighbours": {"Ag": "4 Se at 2.71 to 2.74 Å [AgSe₄, with angles of 98 to 135°]", "Y": "6 Se at 2.86 to 2.89 Å [YSe₆ octahedron, angles 85 to 95°]", "Se1": "2 Ag at 2.71 and 2.72 Å and 3 Y (1 at 2.86 and 2 at 2.88 Å)", "Se2": "2 Ag at 2.73 and 2.74 Å and 3 Y (1 at 2.86, 1 at 2.87 and 1 at 2.89 Å)"}, "shortest_distances_of_other_pairs_Å": {"Ag–Y": 3.54}, "lowest_mixture_of_other_formulas": [{"formula": "Y2Se3", "space_group": "Fddd", "share_of_atoms": 0.625, "formation_energy_eV_per_atom": -2.198, "structure_is_from": "the Materials Project"}, {"formula": "Ag2Se", "space_group": "P2_12_12_1", "share_of_atoms": 0.375, "formation_energy_eV_per_atom": -0.132, "structure_is_from": "the Materials Project"}], "energy_above_that_mixture_meV_per_atom": -1}, "measured": ["Measured: density 5.79 g/cm³ (orthorhombic, AgErSe2 type, X-ray density)."], "notes_on_the_results": {"notes": ["Through its 4 Se, Ag shares edges with 3 Y, and corners with 4 Ag (Ag–Se–Ag 97 to 126°) and 6 Y. Through its 6 Se, Y shares edges with 3 Ag and 4 Y, and corners with 6 Ag and 4 Y (Y–Se–Y 129 to 136°).", "The crystal lies 10 meV per atom above another structure of this formula, one built by analogy with a form of YAgTe₂, in space group P-42_1m. That structure has a formation energy of −1.434 eV per atom and 24.5 Å³ per atom, and is listed with 8 atoms in its primitive cell. On its own mesh of k-points, that structure's gap is 1.4 eV in r²SCAN.", "The relaxed crystal is itself among the listed phases, one from the Materials Project, and the Materials Project or the COD lists a sample in its space group.", "No moments survive from a start with parallel spins.", "The band gap is direct, at Γ."]}, "run_times": {"relaxation_and_ground_state": ["r²SCAN single point, 2 runs (16 atoms): 39 s (96 k-points) and 46 s (24 k-points, spin-polarised) on 4 vCPUs (AMD EPYC).", "r²SCAN relaxation (16 atoms, 24 k-points, 4 steps): 30 s on 4 vCPUs (AMD EPYC).", "r²SCAN single point with band energies (16 atoms, 24 k-points, bands at 72 k-points): 19 s on 16 vCPUs (AMD EPYC).", "r²SCAN single point with band energies (16 atoms, 24 k-points, bands at 5 k-points): 21 s on 4 vCPUs (AMD EPYC).", "Together these used 14 vCPU-minutes."]}}